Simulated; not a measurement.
{"material": "amorphous SiO₂/largely crystalline HfO₂ with an oxide layer of 75% Sn and 25% Sc", "family": "dipole layers between amorphous silica and largely crystalline hafnia", "design": {"dopant": "Sc", "codopant": "Sn", "share": 75}, "added_cations_1e14_per_cm2": {"Sc": 1.81, "Sn": 5.44}, "method": "Learned potentials made this structure. NEP89 quenched the two films, and PET-MAD relaxed them, and then, with every mass set to 25 u, melted the middle of the stack at 5000 K, held it at 3200 K for 4.5 ps, cooled it to 1400 K in 9 ps and then to 100 K, and relaxed it. r²SCAN at 500 eV (PAW, Γ point, dipole correction) then relaxed it for up to 12 steps, towards 0.12 eV/Å. Atoms tagged 0 stayed where the potentials put them, and those tagged 2 moved as one body. The undoped stacks' and crystalline oxides' values were calculated beforehand in the DFT code, with the same PAW files. A threshold shift is the vacuum step of a blank, which is the same stack with a layer of HfO₂, less this stack's.", "check_against_measurements": "This method missed its check: for six elements, differences between mean shifts were 0.32 V off, where 0.25 was allowed and predicting no change gives 0.44. That supports a large change's direction, and not its size. The other quantities are unchecked. Measured with Sc alone, in other stacks: −0.05 V for a whole film of its oxide, with fixed charge taken out (Adachi et al., ECS Transactions 11(4), 157, 2007). No measured shift was compared for Sn.", "limits": "There is no silicon channel, gate metal or fixed charge, and the layer was put at the interface by hand. The potentials have no explicit long-range electrostatics. PET-MAD's energies favour large dipoles more than r²SCAN's do, so it probably exaggerates differences between layers. The slab's free faces can set its gap. The melt's height is fixed by an assumed volume for each oxide, which the added thickness mostly repeats.", "note": "This is one small glass. Its step scatters from glass to glass by 0.6 to 1.2 V, depending on the layer, so only the mean of many is a prediction. A state's shares are as the DFT code divides it among the atoms, and another division would give other shares.", "zero_of_the_shifts": "The blank only adds HfO₂ to HfO₂, which should shift nothing, yet its vacuum step lies 0.26 ± 0.05 V from that of the stack with no layer, for an unknown cause. So the zero of these shifts is unsure by about that much, and those from the blank were mostly more negative than the measured ones. This layer's mean shift is negative from the blank and positive from the stack with no layer, so the calculation doesn't show which way it moves a threshold.", "threshold_shift_of_all_cells_V": {"mean": -0.063, "standard_error": 0.071, "cells": 120, "mean_from_the_stack_with_no_layer": 0.221}, "r2SCAN": {"vacuum_step_hafnia_less_silica_eV": -0.163, "slab_gap_eV": 2.251, "highest_filled_state_shares": {"Si": 0.0, "O": 0.96, "Hf": 0.04, "Sn": 0.0, "Sc": 0.0}, "lowest_empty_state_shares": {"Si": 0.03, "O": 0.59, "Hf": 0.05, "Sn": 0.32, "Sc": 0.02}, "threshold_shift_V": -0.798, "largest_force_left_eV_per_angstrom": 0.102, "dopants": {"Sc": {"effective_coordination_number": 4.39, "oxygen_bond_angstrom": 2.042, "share_of_its_oxygens_on_Si": 0.0, "share_of_its_oxygens_on_Hf": 0.75}, "Sn": {"effective_coordination_number": 4.96, "oxygen_bond_angstrom": 2.026, "share_of_its_oxygens_on_Si": 0.35, "share_of_its_oxygens_on_Hf": 0.62}}, "Si_O_Si_bridges": 43, "oxygens_on_one_Si": 10, "O_O_bonds": 0}, "structure_from_the_learned_potentials": {"cell_angstrom": [10.5, 10.5, 29.0], "elements": "Si O Si O O Si Si O Si O O O O Si O Si O O O O Si O Si O O Si Si Si O O O O Si O O Si O O O Si O O O Si O Si O O O O O O O Si Si O O O O O O O Si Si Si O Si O O Si O O Hf Hf Hf Hf Hf O O O Hf Hf O Hf Hf O O O O O O Hf O O O O O O Hf Hf O Hf O O O O O O Hf O O O Hf O Hf O Hf Hf O O O O O Hf O Hf O O O O O Hf Hf O Hf Hf O O O O O O O O Sn O O Sn O Sn O O Sn O O O Sc O Sn O O O O Sn O Sc O", "tags": "11110010100100000000010111100001010100101010001010110011000111111111001122212222211122112112121211111212111212122212112122121212122112212111212211111111111111111111111", "positions_angstrom": [[7.165, 4.794, 9.061], [4.059, 3.598, 11.725], [0.531, 2.206, 10.92], [2.746, 0.437, 15.257], [0.617, 8.298, 5.741], [5.634, 7.336, 8.422], [5.291, 4.579, 11.393], [6.863, 6.361, 8.871], [1.227, 0.754, 14.551], [8.092, 10.269, 7.817], [0.619, 5.64, 5.877], [4.862, 8.138, 9.615], [3.835, 1.949, 5.251], [0.667, 4.243, 6.707], [4.625, 6.351, 7.596], [8.202, 0.136, 6.223], [4.425, 3.103, 7.492], [7.179, 9.641, 5.411], [0.771, 4.534, 8.305], [8.822, 2.155, 8.451], [4.677, 1.736, 8.331], [5.978, 4.163, 9.995], [8.435, 2.931, 7.085], [2.828, 9.891, 9.804], [0.307, 7.879, 12.808], [3.006, 6.194, 11.257], [3.484, 2.184, 11.192], [1.352, 7.004, 6.337], [7.817, 1.752, 6.1], [5.42, 7.312, 5.249], [9.778, 3.491, 6.385], [0.438, 9.487, 10.646], [3.579, 0.453, 5.894], [7.293, 1.174, 12.788], [2.006, 3.444, 6.274], [3.813, 8.846, 10.636], [9.753, 10.49, 5.742], [1.272, 7.04, 7.97], [2.716, 7.78, 11.195], [5.799, 8.831, 5.816], [4.285, 0.999, 11.867], [2.869, 7.014, 5.788], [1.957, 2.121, 11.676], [7.788, 0.97, 8.866], [6.238, 1.427, 8.655], [0.658, 9.84, 6.239], [8.458, 4.619, 9.966], [2.009, 0.063, 5.684], [10.487, 6.244, 10.194], [0.725, 9.852, 7.848], [7.954, 0.434, 10.357], [9.098, 9.78, 12.476], [3.978, 0.544, 7.472], [3.627, 3.347, 6.096], [0.16, 9.371, 12.259], [0.813, 1.299, 9.579], [5.976, 8.555, 7.409], [4.214, 4.76, 5.498], [7.401, 4.099, 7.608], [2.434, 5.646, 12.652], [1.107, 10.393, 13.165], [3.767, 2.028, 9.627], [9.695, 5.001, 10.907], [1.127, 5.887, 9.096], [8.503, 0.652, 11.862], [4.631, 6.058, 11.312], [1.229, 10.218, 9.408], [9.221, 5.314, 12.403], [4.566, 9.791, 5.333], [4.319, 6.324, 5.993], [0.241, 3.776, 10.797], [2.5, 5.543, 9.883], [7.014, 4.225, 22.219], [9.602, 2.472, 23.317], [4.351, 9.474, 23.31], [2.143, 9.073, 16.18], [9.604, 9.471, 23.315], [8.455, 0.725, 23.743], [5.605, 5.973, 21.734], [2.883, 5.974, 21.93], [1.768, 4.225, 22.221], [5.069, 6.894, 17.226], [7.464, 2.864, 18.174], [5.552, 3.956, 18.579], [9.601, 5.97, 23.317], [5.645, 4.227, 23.694], [3.973, 2.588, 18.56], [9.496, 4.51, 19.748], [0.395, 7.727, 23.683], [1.207, 5.221, 17.552], [0.839, 7.651, 15.757], [1.768, 7.725, 22.214], [1.891, 2.228, 17.157], [8.453, 4.225, 23.745], [2.109, 0.639, 20.053], [0.394, 4.22, 23.691], [9.704, 4.05, 16.418], [6.964, 4.233, 20.123], [10.016, 6.152, 16.427], [3.992, 1.945, 16.454], [4.344, 5.508, 18.418], [7.017, 7.72, 22.215], [7.232, 4.289, 14.883], [2.88, 2.477, 21.934], [7.327, 0.823, 20.082], [9.611, 6.693, 18.401], [5.041, 2.076, 14.488], [0.356, 2.467, 21.735], [5.173, 4.135, 14.679], [8.135, 5.971, 21.923], [3.109, 8.053, 14.415], [5.602, 2.483, 21.734], [7.018, 0.725, 22.216], [2.88, 9.475, 21.922], [2.668, 9.264, 19.397], [5.644, 0.726, 23.682], [1.997, 2.385, 19.159], [8.577, 2.595, 19.75], [8.454, 7.717, 23.743], [1.772, 4.147, 20.054], [8.13, 2.476, 21.929], [3.204, 7.728, 23.741], [8.276, 9.788, 17.963], [4.351, 2.476, 23.32], [7.187, 7.744, 20.065], [1.765, 0.724, 22.216], [6.72, 7.262, 12.962], [3.204, 0.723, 23.741], [1.769, 7.541, 19.98], [0.353, 9.476, 21.73], [5.645, 7.725, 23.686], [6.544, 9.532, 19.377], [7.983, 5.971, 19.458], [3.204, 4.228, 23.751], [4.353, 5.975, 23.319], [0.751, 5.774, 19.426], [5.604, 9.47, 21.727], [10.204, 1.768, 18.781], [8.611, 6.694, 15.214], [6.799, 5.707, 17.898], [0.36, 5.97, 21.737], [3.256, 3.768, 15.429], [0.394, 0.72, 23.689], [8.127, 9.472, 21.933], [7.803, 5.785, 13.66], [5.386, 0.653, 16.929], [5.085, 6.292, 15.224], [1.247, 3.727, 15.904], [5.54, 3.465, 16.586], [9.886, 0.311, 17.395], [8.415, 1.1, 16.1], [4.571, 9.602, 19.36], [1.516, 6.85, 13.909], [6.188, 8.518, 17.498], [0.685, 5.315, 14.813], [6.124, 4.56, 12.776], [6.89, 10.115, 16.343], [1.276, 9.762, 17.91], [5.022, 7.855, 13.695], [9.763, 1.667, 11.775], [3.375, 8.163, 17.438], [0.836, 2.293, 14.533], [5.786, 9.562, 14.553], [5.496, 0.553, 13.258], [4.685, 9.116, 12.059], [7.987, 3.044, 16.275], [0.348, 10.365, 15.642]]}, "structure_after_r2SCAN": {"cell_angstrom": [10.5, 10.5, 29.0], "elements": "Si O Si O O Si Si O Si O O O O Si O Si O O O O Si O Si O O Si Si Si O O O O Si O O Si O O O Si O O O Si O Si O O O O O O O Si Si O O O O O O O Si Si Si O Si O O Si O O Hf Hf Hf Hf Hf O O O Hf Hf O Hf Hf O O O O O O Hf O O O O O O Hf Hf O Hf O O O O O O Hf O O O Hf O Hf O Hf Hf O O O O O Hf O Hf O O O O O Hf Hf O Hf Hf O O O O O O O O Sn O O Sn O Sn O O Sn O O O Sc O Sn O O O O Sn O Sc O", "tags": "11110010100100000000010111100001010100101010001010110011000111111111001122212222211122112112121211111212111212122212112122121212122112212111212211111111111111111111111", "positions_angstrom": [[7.21, 4.805, 9.063], [4.225, 3.347, 11.814], [0.591, 2.011, 11.035], [3.021, -0.176, 15.029], [0.617, 8.298, 5.741], [5.634, 7.336, 8.422], [5.382, 4.394, 11.417], [6.863, 6.361, 8.871], [1.495, 0.205, 14.397], [8.092, 10.269, 7.817], [0.619, 5.64, 5.877], [4.892, 8.057, 9.654], [3.835, 1.949, 5.251], [0.667, 4.243, 6.707], [4.625, 6.351, 7.596], [8.202, 0.136, 6.223], [4.425, 3.103, 7.492], [7.179, 9.641, 5.411], [0.771, 4.534, 8.305], [8.822, 2.155, 8.451], [4.677, 1.736, 8.331], [6.016, 4.135, 9.965], [8.435, 2.931, 7.085], [2.849, 9.752, 9.816], [0.322, 7.549, 12.785], [3.039, 6.023, 11.171], [3.574, 1.983, 11.212], [1.352, 7.004, 6.337], [7.817, 1.752, 6.1], [5.42, 7.312, 5.249], [9.778, 3.491, 6.385], [0.477, 9.101, 10.511], [3.579, 0.453, 5.894], [7.349, 0.755, 12.821], [2.006, 3.444, 6.274], [3.822, 8.727, 10.667], [9.753, 10.49, 5.742], [1.272, 7.04, 7.97], [2.769, 7.612, 11.209], [5.799, 8.831, 5.816], [4.429, 0.733, 11.694], [2.869, 7.014, 5.788], [2.056, 1.976, 11.73], [7.788, 0.97, 8.866], [6.238, 1.427, 8.655], [0.658, 9.84, 6.239], [8.526, 4.662, 9.943], [2.009, 0.063, 5.684], [10.674, 6.094, 10.267], [0.725, 9.852, 7.848], [8.03, 0.426, 10.342], [9.21, 9.505, 12.326], [3.978, 0.544, 7.472], [3.627, 3.347, 6.096], [0.244, 9.003, 12.134], [0.804, 1.072, 9.721], [5.976, 8.555, 7.409], [4.214, 4.76, 5.498], [7.401, 4.099, 7.608], [2.247, 5.277, 12.326], [1.303, 9.996, 12.931], [3.758, 2.005, 9.622], [9.822, 4.835, 10.881], [1.228, 5.855, 9.071], [8.599, 0.428, 11.866], [4.65, 5.867, 11.496], [1.24, 10.035, 9.417], [9.418, 5.046, 12.409], [4.566, 9.791, 5.333], [4.319, 6.324, 5.993], [0.255, 3.536, 10.705], [2.697, 5.522, 9.686], [7.488, 3.51, 22.016], [10.075, 1.757, 23.114], [4.825, 8.759, 23.107], [2.414, 8.459, 15.995], [10.077, 8.756, 23.112], [8.928, 0.01, 23.54], [6.079, 5.258, 21.531], [3.357, 5.259, 21.727], [2.241, 3.51, 22.018], [5.381, 6.281, 17.104], [7.755, 2.182, 17.957], [5.864, 3.314, 18.426], [10.074, 5.255, 23.114], [6.119, 3.512, 23.49], [4.276, 1.967, 18.402], [9.864, 3.793, 19.552], [0.869, 7.012, 23.48], [1.505, 4.583, 17.378], [1.036, 7.066, 15.673], [2.242, 7.01, 22.01], [2.191, 1.6, 17.0], [8.927, 3.51, 23.542], [2.507, -0.057, 19.85], [0.868, 3.505, 23.488], [9.943, 3.448, 16.287], [7.345, 3.518, 19.929], [10.246, 5.53, 16.35], [4.263, 1.369, 16.321], [4.685, 4.887, 18.3], [7.49, 7.005, 22.012], [7.472, 3.737, 14.74], [3.354, 1.762, 21.73], [7.725, 0.123, 19.875], [9.961, 6.04, 18.317], [5.168, 1.565, 14.341], [0.83, 1.752, 21.532], [5.394, 3.599, 14.567], [8.609, 5.256, 21.72], [3.243, 7.419, 14.211], [6.076, 1.768, 21.531], [7.492, 0.01, 22.012], [3.354, 8.76, 21.719], [3.014, 8.566, 19.189], [6.118, 0.011, 23.479], [2.288, 1.696, 19.007], [8.889, 1.899, 19.522], [8.928, 7.002, 23.54], [2.169, 3.475, 19.859], [8.604, 1.761, 21.726], [3.678, 7.013, 23.537], [8.591, 9.094, 17.761], [4.825, 1.761, 23.117], [7.581, 7.048, 19.871], [2.239, 0.009, 22.013], [6.938, 6.891, 12.913], [3.678, 0.008, 23.538], [2.178, 6.834, 19.788], [0.827, 8.761, 21.526], [6.119, 7.01, 23.483], [6.9, 8.833, 19.231], [8.333, 5.268, 19.303], [3.678, 3.513, 23.547], [4.826, 5.26, 23.116], [1.11, 5.09, 19.296], [6.077, 8.755, 21.524], [10.532, 1.085, 18.576], [8.811, 6.192, 15.216], [7.136, 5.055, 17.742], [0.834, 5.255, 21.533], [3.506, 3.279, 15.331], [0.868, 0.005, 23.486], [8.601, 8.757, 21.73], [7.954, 5.374, 13.657], [5.644, 0.062, 16.74], [5.332, 5.761, 15.099], [1.524, 3.167, 15.801], [5.808, 2.872, 16.428], [10.179, -0.371, 17.204], [8.704, 0.447, 15.934], [4.92, 8.848, 19.204], [1.494, 6.357, 13.768], [6.495, 7.896, 17.325], [0.888, 4.74, 14.692], [6.323, 4.273, 12.706], [7.153, 9.495, 16.167], [1.556, 9.116, 17.723], [5.176, 7.352, 13.579], [9.836, 1.484, 11.927], [3.668, 7.555, 17.234], [1.106, 1.74, 14.45], [5.918, 9.049, 14.439], [5.539, 0.041, 13.133], [4.754, 8.852, 12.082], [8.257, 2.406, 16.064], [0.638, 9.747, 15.437]]}, "run_times": ["melt and quench of 2 cells with the learned potential PET-MAD, 64 runs (167 atoms): 2,119 to 5,516 s each on 4 vCPUs (AMD EPYC, Intel Xeon).", "r²SCAN relaxation, 127 runs (167 atoms): 116 to 1,240 s each on 16 vCPUs (AMD EPYC, Intel Xeon).", "HSE06 single point, 4 runs (167 atoms): 439 to 842 s each on 16 vCPUs (AMD EPYC, Intel Xeon)."]}